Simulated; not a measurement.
{"formula": "Sc3Pt4", "space_group": "R-3", "property": "optical response and colour of a metal", "method": {"name": "r²SCAN", "program": "dft", "known_error": "In our tests on 21 metals, its reflectance near 633 nm missed the measured one by 4 percentage points in the median, but by 19 to 28 in copper, TiN and AuAl₂, and in an earlier test by 38 in VN."}, "notes": ["The spectrum is that of independent particles, without local fields or spin–orbit coupling. The free electrons' damping isn't calculated, but taken as 0.1 eV. The transitions between bands are smeared by 0.1 eV, and their lifetimes, which would smooth peaks and dips, are left out.", "A reflectance is a flat surface's at normal incidence, and the colour is that of its mirror reflection in daylight. They and ε are means over polarisations. The film is free-standing and has that mean ε, and the sunlight is AM1.5G. The sphere is far smaller than the wavelength, and a value for a range is a mean over photon energy.", "The lowest plasmon is taken as the first energy at which ε₁ rises through zero with an ε₂ under 2, or under 5 if that zero is sharp. The strongest peak of energy loss can lie far higher. Over 8 eV ε₁ often grazes zero, so the plasmon can be many eV wide, and another zero could have counted. Its energy hasn't been tested against measurement."], "structure": {"cell": {"a": 12.363, "c": 5.536}, "sites": [["Sc", "18f", 0.0416, 0.2147, 0.2309], ["Pt", "3a", 0, 0, 0], ["Pt", "3b", 0, 0, 0.5], ["Pt", "18f", 0.0486, 0.2626, 0.7156]], "relaxed_in": "r²SCAN", "starting_structure": "a calculated one from the Alexandria database"}, "values": {"unscreened_plasma_energy_of_free_electrons_eV": 3.11, "polarisation_of_plasmon_and_onset": "none, as they are those of the mean ε", "lowest_plasmon_eV": 12.02, "interband_onset_eV": null, "reflectance_percent": {"450 nm": 45, "550 nm": 52, "633 nm": 56, "650 nm": 56}, "permittivity_at_633_nm": {"ε1": -2.5, "ε2": 19}, "interband_ε2": {"0.5 eV": 104, "0.75 eV": 68, "1 eV": 49, "1.25 eV": 34, "1.5 eV": 23, "2 eV": 19, "3 eV": 13, "5 eV": 11}, "plasmonic_quality_−ε1/ε2_at_633_nm": 0.13, "colour_CIELAB": {"L*": 77, "a*": 1, "b*": 7, "C*": 7}, "sunlight_absorbed_by_an_opaque_piece_percent": 40, "daylight_through_a_10_nm_film_percent": 27, "width_of_hyperbolic_range_eV": 0.0, "absorption_of_a_small_sphere_in_water_um2_per_um3": {"400 to 700 nm": 17, "700 to 1350 nm": 5.1}, "mean_interband_ε2_from_800_to_2500_nm": 52}, "ground_state": {"method": "r²SCAN", "program": "dft", "energy_above_hull_meV_per_atom": 4, "magnetic_order": "none"}, "notes_on_the_results": {"notes": ["The mean ε₁ first rises through zero at 2.66 eV, but with an ε₂ of 13 that is too damped to count as a plasmon. The lowest zero that is sharp, or has little loss, is the plasmon at 12.02 eV.", "The mean ε₂ of the transitions between bands is already over 1 at 0.3 eV, the lowest energy that is looked at, so no onset is given. A clear window, in which it stays under 1 just above the plasmon, is looked for only where the plasmon lies under 5 eV.", "At 633 nm, by axis, ε is −4.2 + 18i across c and 1.0 + 20i along c. Depending on the polarisation, it reflects 57% across c and 53% along c, a contrast of 4 points.", "The absorption of a small sphere of it in water has no strong, clear peak between 0.5 and 5 eV, but rises to 46 μm² per μm³ by 5 eV. The sphere's plasmon needs ε₁ near −3.5 and a small ε₂.", "From 4.01 eV to 4.47 eV, ε₁ is negative for one polarisation and positive for another, and that is the widest of several such stretches. But to count as hyperbolic it has to be larger in size than ε₂ in both, and no such range is 0.05 eV wide. Within that stretch it comes nearest at 4.36 eV, where ε is −0.43 + 11i across c and 0.58 + 13i along c."]}, "run_times": {"this_property": ["r²SCAN single point with independent-particle optics (14 atoms, 288 k-points, 248 bands, k·p interpolation between the k-points): 82 s on 16 vCPUs (AMD EPYC)."]}}